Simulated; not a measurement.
{"formula": "BaAuAl2Ge", "space_group": "I4mm", "property": "Bader charges", "method": {"name": "r²SCAN, with Bader's analysis of the density", "program": "our DFT code", "known_error": "In our tests on over 100 crystals, our DFT code's and VASP's mean charges of an element differed by 0.01 e in the median, and by about 0.3 e at most, in perchlorates, where our DFT code's match a calculation with all the electrons."}, "notes": ["A Bader charge is not an oxidation state: in a salt it's usually smaller, and in an alloy it also counts how the atoms share the space.", "Our own script averages the atoms' charges, and gives any maximum of the density on a bond between two like atoms of a non-metal or metalloid to those atoms.", "Electrons between the atoms, as in an electride, count as an atom's unless the density has a maximum there.", "The values leave out spin–orbit coupling."], "values": {"mean_charges_e": {"Ba": 1.23, "Au": -2.48, "Al": 1.45, "Ge": -1.65}, "mean_basin_volumes_Å3": {"Ba": 25.4, "Au": 34.7, "Al": 11.1, "Ge": 30.2}}, "structure": {"cell": {"a": 4.445, "c": 11.378}, "sites": [["Ba", "2a", 0, 0, 0], ["Au", "2a", 0, 0, 0.3586], ["Al", "4b", 0, 0.5, 0.2466], ["Ge", "2a", 0, 0, 0.6061]], "relaxed_in": "r²SCAN", "starting_structure": "a calculated one from the Open Quantum Materials Database"}, "ground_state": {"method": "r²SCAN", "program": "our DFT code", "energy_above_hull_meV_per_atom": 0, "magnetic_order": "none"}, "run_times": {"this_property": ["Our DFT code, r²SCAN single point with Bader charges (5 atoms, 864 k-points): 21 s on 4 vCPUs (AMD EPYC)."]}}